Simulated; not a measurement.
{"formula": "Sr2PdP3", "space_group": "P2_1/c", "property": "relaxed structure and formation energy", "method": {"name": "r²SCAN", "program": "dft", "known_error": "On compounds other than oxides and halides in our tests, it missed measured formation enthalpies by 0.06 eV per atom and volumes by 1.6% on average. Its competing phases and elements may have used any of our builds. Put on one zero, their energies agreed within 0.13 meV per atom in nine of ten, but about one magnetic run in fifty ended in another state."}, "notes": ["A learned potential took the relaxation's first steps, and DFT finished it. No distortion of lower symmetry was looked for, except any that an order of spins or orbitals brings, so the crystal may be unstable against one.", "The hull is built from a list of measured and predicted phases of these elements, in the same method. Most of those were relaxed by a learned potential and then loosely by DFT, which in a few left the potential's cell as it was.", "In our tests the cohesive energies of 22 transition metals missed by 0.4 eV per atom on average, and a compound carries its elements' errors in proportion.", "The states at the Fermi level are averaged over about 0.1 eV.", "A label such as Sr1 counts that element's sites, in the structure's order.", "The formation energy is relative to fcc Sr (ferromagnetic in r²SCAN, unlike the real metal; the moments lower that metal by about 8 meV per Sr atom), fcc Pd (ferromagnetic in r²SCAN, unlike the real metal; the moments lower that metal by about 10 meV per Pd atom) and black P (measured enthalpies usually start from red P or else from white P, which lies higher).", "Our list of phases has no other structure of this formula, so none was compared."], "values": {"formation_energy_eV_per_atom": -1.048, "energy_above_hull_meV_per_atom": 7, "cohesive_energy_eV_per_atom": 4.02, "band_gap_eV": 0.0, "states_at_fermi_level_per_eV_per_atom": 0.42, "unenhanced_sommerfeld_coefficient_mJ_per_K2_per_mol_of_atoms": 0.98, "density_g_per_cm3": 4.59, "volume_Å3_per_atom": 22.56, "magnetic_order": "none", "dimensions_of_bonding": 3, "is_polar": false, "nearest_neighbours_Å": {"P–P": 2.18, "Pd–P": 2.34, "Sr–P": 3.12}, "neighbours": {"Sr1": "9 P at 3.14 to 3.57 Å and 3 Pd (1 at 3.29, 1 at 3.31 and 1 at 3.37 Å)", "Sr2": "9 P at 3.12 to 3.52 Å and 3 Pd (1 at 3.27 and 2 at 3.31 Å)", "Pd": "3 P (1 at 2.34, 1 at 2.36 and 1 at 2.37 Å) [PdP₃ trigonal plane]", "P1": "1 P at 2.18 Å, 1 Pd at 2.36 Å (P–P–Pd 125°) and 6 Sr at 3.18 to 3.35 Å", "P2": "2 P at 2.18 and 2.23 Å (123° apart) and 6 Sr at 3.12 to 3.52 Å", "P3": "1 P at 2.23 Å, 2 Pd at 2.34 and 2.37 Å and 6 Sr at 3.18 to 3.57 Å"}, "shortest_distances_of_other_pairs_Å": {"Sr–Sr": 3.96}, "lowest_mixture_of_other_formulas": [{"formula": "Sr3Pd2P4", "space_group": "C2/m", "share_of_atoms": 0.625, "formation_energy_eV_per_atom": -1.087, "structure_is_from": "Alexandria"}, {"formula": "Sr3P4", "space_group": "Fdd2", "share_of_atoms": 0.292, "formation_energy_eV_per_atom": -1.147, "structure_is_from": "the Materials Project"}, {"formula": "PdP2", "space_group": "C2/c", "share_of_atoms": 0.083, "formation_energy_eV_per_atom": -0.497, "structure_is_from": "the Materials Project"}], "energy_above_that_mixture_meV_per_atom": 7}, "structure": {"cell": {"a": 6.226, "b": 7.064, "c": 12.333, "beta": 93.21}, "sites": [["Sr", "4e", 0.124, 0.2397, 0.1684], ["Sr", "4e", 0.345, 0.7505, 0.5615], ["Pd", "4e", 0.3753, 0.5894, 0.3109], ["P", "4e", 0.1656, 0.1162, 0.9132], ["P", "4e", 0.178, 0.0762, 0.4074], ["P", "4e", 0.407, 0.5801, 0.8075]], "relaxed_in": "r²SCAN", "before_relaxation": {"source": "a guess, made by putting other elements into another crystal's structure, and relaxing or resizing it with learned potentials", "space_group": "P2_1/c", "cell": {"a": 6.248, "b": 7.016, "c": 12.432, "beta": 92.68}, "sites": [["Sr", "4e", 0.1237, 0.2392, 0.1717], ["Sr", "4e", 0.3428, 0.7486, 0.5627], ["Pd", "4e", 0.3682, 0.5883, 0.3152], ["P", "4e", 0.165, 0.1216, 0.9188], ["P", "4e", 0.1868, 0.0683, 0.4059], ["P", "4e", 0.4099, 0.5801, 0.8004]]}}, "notes_on_the_results": {"notes": ["Through its 9 P, Sr1 shares faces with 8 Sr, edges with 6 Sr and 3 Pd, and corners with 6 Sr and 3 Pd. Through its 9 P, Sr2 shares faces with 7 Sr, edges with 7 Sr and 3 Pd, and corners with 6 Sr and 3 Pd. Through its 3 P, Pd shares edges with 6 Sr, and corners with 6 Sr and 2 Pd (Pd–P–Pd 124°).", "The relaxed crystal is itself among the listed phases, one built by analogy with a form of Ba₂PdP₃.", "No lower state came from starting with parallel or opposed spins."]}, "run_times": {"relaxation_and_ground_state": ["The learned potential PET-MAD, first guess at the structure, which DFT may not use (24 atoms): 15 s on 4 vCPUs (AMD EPYC).", "r²SCAN single point (24 atoms, 16 k-points, spin-polarised): 33 s on 4 vCPUs (AMD EPYC).", "r²SCAN single point, 10 runs: from 7 s (24 atoms, 75 k-points, light settings) to 37 s (48 atoms, 32 k-points, spin-polarised, light settings) on 16 vCPUs, summing to 3.2 min.", "r²SCAN relaxation (24 atoms, 72 k-points, 7 steps): 30 s on 16 vCPUs (AMD EPYC).", "r²SCAN single point with band energies (24 atoms, 90 k-points, bands at 120 k-points): 27 s on 16 vCPUs (AMD EPYC).", "Together these used 70 vCPU-minutes."]}}